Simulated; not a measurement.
{"material": "amorphous Dy₀.₉Zr₀.₁O₁.₅₅ on GaN", "family": "amorphous insulators on GaN and silicon carbide", "design": {"channel": "GaN", "host": "Dy", "guest": "Zr", "share": 0.1, "nitrogen": 0}, "what": "one periodic stack of amorphous Dy₀.₉Zr₀.₁O₁.₅₅ and GaN(0001), with two interfaces", "formula": "Dy36Ga120Zr4H18N120O71", "method": "Quenched from the melt with the learned potential PET-MAD, and partly relaxed in r²SCAN (our DFT code) with the channel's inner planes held. The barriers use this stack's line-up, HSE06 edges for the channel, and dielectric-dependent PBE0 edges for the vibrating glass. The channel is two mirrored halves, whose backs are capped with hydrogen and face each other across a gap.", "check_against_measurements": {"summary": "Barriers for holes were compared with 18 photoemission values from three groups, mostly of simple oxides on GaN. A change of insulator within one group's values was 0.63 eV off, against 1.03 eV for predicting no change, but among the metal oxides alone it was hardly better than predicting no change. Barriers for electrons failed the same check (1.6 eV off, no better than no change), and oxynitrides, the interface's own dipole and the other properties are unchecked.", "properties": {"barrier for holes": {"bar": "missed, with an error in a change of 0.63 eV, where 0.5 was allowed and predicting no change gives 1.03", "least_change_taken_as_resolved": "0.65 eV"}}, "failed": {"barrier for electrons": "an error in a change of 1.63 eV, against a bar of 0.50 and 1.60 for predicting no change"}}, "known_limit": "Against 12 measured cases on GaN and SiC, ten of this method's conduction edges were within about 0.8 eV, as often high as low. MgO's was about 3 eV too low, and that of an oxide of Al and Ti 1.5 eV too high. So a change in the barrier for electrons between insulators was no better than predicting none. Where our DFT code holds a lanthanide's 4f shell in the core, it uses pslibrary's PAW files with an added f projector. That projector was set by agreement with VASP, so a repeat in VASP isn't wholly independent.", "caveats": ["The learned potential treated Dy as Y. DFT has Dy with its 4f shell in the core, so the edges leave out any 4f levels.", "By our own rule, a cell is partly crystallised if its cations' strongest Bragg peak is over half a perfect crystal's. Glassy ones have 0.15 to 0.4 of it, and some lie between.", "The hybrid's gaps of these glasses can miss those of real films by about 2 eV either way. Silica's is 9.9 eV against a measured 8.9 (Afanas'ev and Stesmans, 2000), and MgO's barriers on GaN are 2.3 eV for holes and 0.1 for electrons, against a measured 1.2 and 2.8 (Supardan and colleagues, 2019)."], "quench_ps": 13.8, "partly_crystallised": false, "strongest_bragg_peak_of_the_cations": 0.393, "barriers_ev": {"electrons": 1.573, "holes": 0.613}, "r2scan_gap_at_one_k_point_ev": 2.4, "largest_force_left_ev_angstrom": 0.095, "structure_from_learned_potential": {"lattice_angstrom": [[9.567, 5.524, 0.0], [-9.567, 5.524, 0.0], [0.0, 0.0, 46.258]], "sites_fractional": [["Ga", 0.9917, 0.4896, 0.6087], ["Ga", 0.1486, 0.8203, 0.6082], ["Ga", 0.0013, 0.0051, 0.6078], ["Ga", 0.1663, 0.3359, 0.6087], ["Ga", 0.3233, 0.6673, 0.6049], ["Ga", 0.3322, 0.1638, 0.597], ["Ga", 0.4951, 0.5048, 0.6034], ["Ga", 0.669, 0.8327, 0.6067], ["Ga", 0.5019, 0.9973, 0.6091], ["Ga", 0.6582, 0.3338, 0.6061], ["Ga", 0.8271, 0.6621, 0.6071], ["Ga", 0.8293, 0.1632, 0.6096], ["N", 0.1521, 0.6602, 0.5919], ["N", 0.3274, 0.9916, 0.5947], ["N", 0.1669, 0.1698, 0.5925], ["N", 0.3255, 0.4999, 0.5918], ["N", 0.4992, 0.832, 0.5931], ["N", 0.4948, 0.335, 0.5905], ["N", 0.6664, 0.6667, 0.5914], ["N", 0.835, 0.0033, 0.5931], ["N", 0.6637, 0.1669, 0.594], ["N", 0.8286, 0.4968, 0.5932], ["N", 0.9921, 0.8338, 0.5934], ["N", 0.997, 0.3269, 0.594], ["Ga", 0.1638, 0.6649, 0.5504], ["Ga", 0.3328, 0.9954, 0.5502], ["Ga", 0.1639, 0.1674, 0.5496], ["Ga", 0.3314, 0.4996, 0.5501], ["Ga", 0.5004, 0.833, 0.5509], ["Ga", 0.5019, 0.3356, 0.5485], ["Ga", 0.668, 0.668, 0.5499], ["Ga", 0.8336, 0.001, 0.551], ["Ga", 0.6671, 0.1665, 0.5514], ["Ga", 0.8339, 0.5004, 0.5509], ["Ga", 0.9987, 0.8333, 0.551], ["Ga", 0.9992, 0.3324, 0.5515], ["N", 0.0, 0.5, 0.5366], ["N", 0.1667, 0.8333, 0.5366], ["N", 0.0, 0.0, 0.5366], ["N", 0.1667, 0.3333, 0.5366], ["N", 0.3333, 0.6667, 0.5366], ["N", 0.3333, 0.1667, 0.5366], ["N", 0.5, 0.5, 0.5366], ["N", 0.6667, 0.8333, 0.5366], ["N", 0.5, 0.0, 0.5366], ["N", 0.6667, 0.3333, 0.5366], ["N", 0.8333, 0.6667, 0.5366], ["N", 0.8333, 0.1667, 0.5366], ["Ga", 0.0, 0.5, 0.4942], ["Ga", 0.1667, 0.8333, 0.4942], ["Ga", 0.0, 0.0, 0.4942], ["Ga", 0.1667, 0.3333, 0.4942], ["Ga", 0.3333, 0.6667, 0.4942], ["Ga", 0.3333, 0.1667, 0.4942], ["Ga", 0.5, 0.5, 0.4942], ["Ga", 0.6667, 0.8333, 0.4942], ["Ga", 0.5, 0.0, 0.4942], ["Ga", 0.6667, 0.3333, 0.4942], ["Ga", 0.8333, 0.6667, 0.4942], ["Ga", 0.8333, 0.1667, 0.4942], ["N", 0.1667, 0.6667, 0.4804], ["N", 0.3333, 1.0, 0.4804], ["N", 0.1667, 0.1667, 0.4804], ["N", 0.3333, 0.5, 0.4804], ["N", 0.5, 0.8333, 0.4804], ["N", 0.5, 0.3333, 0.4804], ["N", 0.6667, 0.6667, 0.4804], ["N", 0.8333, 1.0, 0.4804], ["N", 0.6667, 0.1667, 0.4804], ["N", 0.8333, 0.5, 0.4804], ["N", 0.0, 0.8333, 0.4804], ["N", 1.0, 0.3333, 0.4804], ["Ga", 0.1667, 0.6667, 0.4381], ["Ga", 0.3333, 1.0, 0.4381], ["Ga", 0.1667, 0.1667, 0.4381], ["Ga", 0.3333, 0.5, 0.4381], ["Ga", 0.5, 0.8333, 0.4381], ["Ga", 0.5, 0.3333, 0.4381], ["Ga", 0.6667, 0.6667, 0.4381], ["Ga", 0.8333, 1.0, 0.4381], ["Ga", 0.6667, 0.1667, 0.4381], ["Ga", 0.8333, 0.5, 0.4381], ["Ga", 0.0, 0.8333, 0.4381], ["Ga", 1.0, 0.3333, 0.4381], ["N", 0.0, 0.5, 0.4243], ["N", 0.1667, 0.8333, 0.4243], ["N", 0.0, 0.0, 0.4243], ["N", 0.1667, 0.3333, 0.4243], ["N", 0.3333, 0.6667, 0.4243], ["N", 0.3333, 0.1667, 0.4243], ["N", 0.5, 0.5, 0.4243], ["N", 0.6667, 0.8333, 0.4243], ["N", 0.5, 0.0, 0.4243], ["N", 0.6667, 0.3333, 0.4243], ["N", 0.8333, 0.6667, 0.4243], ["N", 0.8333, 0.1667, 0.4243], ["Ga", 0.0, 0.5, 0.382], ["Ga", 0.1667, 0.8333, 0.382], ["Ga", 0.0, 0.0, 0.382], ["Ga", 0.1667, 0.3333, 0.382], ["Ga", 0.3333, 0.6667, 0.382], ["Ga", 0.3333, 0.1667, 0.382], ["Ga", 0.5, 0.5, 0.382], ["Ga", 0.6667, 0.8333, 0.382], ["Ga", 0.5, 0.0, 0.382], ["Ga", 0.6667, 0.3333, 0.382], ["Ga", 0.8333, 0.6667, 0.382], ["Ga", 0.8333, 0.1667, 0.382], ["N", 0.1667, 0.6667, 0.3681], ["N", 0.3333, 1.0, 0.3681], ["N", 0.1667, 0.1667, 0.3681], ["N", 0.3333, 0.5, 0.3681], ["N", 0.5, 0.8333, 0.3681], ["N", 0.5, 0.3333, 0.3681], ["N", 0.6667, 0.6667, 0.3681], ["N", 0.8333, 1.0, 0.3681], ["N", 0.6667, 0.1667, 0.3681], ["N", 0.8333, 0.5, 0.3681], ["N", 0.0, 0.8333, 0.3681], ["N", 1.0, 0.3333, 0.3681], ["H", 0.3333, 1.0, 0.3461], ["H", 0.1667, 0.1667, 0.3461], ["H", 0.3333, 0.5, 0.3461], ["H", 0.5, 0.8333, 0.3461], ["H", 0.6667, 0.6667, 0.3461], ["H", 0.6667, 0.1667, 0.3461], ["H", 0.8333, 0.5, 0.3461], ["H", 0.0, 0.8333, 0.3461], ["H", 1.0, 0.3333, 0.3461], ["Ga", 0.9976, 0.499, 0.0001], ["Ga", 0.17, 0.8366, 0.0008], ["Ga", 0.0028, 0.0046, 0.9989], ["Ga", 0.172, 0.3361, 0.9991], ["Ga", 0.3442, 0.6717, 0.0017], ["Ga", 0.3368, 0.1677, 0.9998], ["Ga", 0.5044, 0.5045, 0.0094], ["Ga", 0.6723, 0.8417, 0.0002], ["Ga", 0.4997, 0.9968, 0.9996], ["Ga", 0.6696, 0.3413, 0.9988], ["Ga", 0.8366, 0.6715, 0.9972], ["Ga", 0.8375, 0.1717, 0.9979], ["N", 0.1706, 0.6673, 0.0133], ["N", 0.337, 0.0027, 0.0143], ["N", 0.1699, 0.1689, 0.0135], ["N", 0.3351, 0.5007, 0.0152], ["N", 0.5066, 0.8374, 0.0155], ["N", 0.5017, 0.3352, 0.0146], ["N", 0.6718, 0.6726, 0.0139], ["N", 0.8392, 0.0073, 0.0137], ["N", 0.6682, 0.1709, 0.0122], ["N", 0.8343, 0.5058, 0.0137], ["N", 0.0011, 0.8363, 0.0131], ["N", 0.005, 0.3357, 0.0133], ["Ga", 0.1667, 0.6665, 0.0558], ["Ga", 0.3342, 0.0001, 0.0562], ["Ga", 0.1668, 0.1665, 0.0557], ["Ga", 0.3311, 0.4995, 0.0575], ["Ga", 0.5012, 0.8344, 0.0568], ["Ga", 0.5004, 0.331, 0.0572], ["Ga", 0.6706, 0.6703, 0.0569], ["Ga", 0.835, 0.0021, 0.0557], ["Ga", 0.6673, 0.167, 0.055], ["Ga", 0.8336, 0.5011, 0.0557], ["Ga", 0.0001, 0.8339, 0.0555], ["Ga", 0.0003, 0.3331, 0.0556], ["N", 0.0, 0.5, 0.07], ["N", 0.1667, 0.8333, 0.07], ["N", 0.0, 0.0, 0.07], ["N", 0.1667, 0.3333, 0.07], ["N", 0.3333, 0.6667, 0.07], ["N", 0.3333, 0.1667, 0.07], ["N", 0.5, 0.5, 0.07], ["N", 0.6667, 0.8333, 0.07], ["N", 0.5, 0.0, 0.07], ["N", 0.6667, 0.3333, 0.07], ["N", 0.8333, 0.6667, 0.07], ["N", 0.8333, 0.1667, 0.07], ["Ga", 0.0, 0.5, 0.1123], ["Ga", 0.1667, 0.8333, 0.1123], ["Ga", 0.0, 0.0, 0.1123], ["Ga", 0.1667, 0.3333, 0.1123], ["Ga", 0.3333, 0.6667, 0.1123], ["Ga", 0.3333, 0.1667, 0.1123], ["Ga", 0.5, 0.5, 0.1123], ["Ga", 0.6667, 0.8333, 0.1123], ["Ga", 0.5, 0.0, 0.1123], ["Ga", 0.6667, 0.3333, 0.1123], ["Ga", 0.8333, 0.6667, 0.1123], ["Ga", 0.8333, 0.1667, 0.1123], ["N", 0.1667, 0.6667, 0.1261], ["N", 0.3333, 1.0, 0.1261], ["N", 0.1667, 0.1667, 0.1261], ["N", 0.3333, 0.5, 0.1261], ["N", 0.5, 0.8333, 0.1261], ["N", 0.5, 0.3333, 0.1261], ["N", 0.6667, 0.6667, 0.1261], ["N", 0.8333, 1.0, 0.1261], ["N", 0.6667, 0.1667, 0.1261], ["N", 0.8333, 0.5, 0.1261], ["N", 0.0, 0.8333, 0.1261], ["N", 1.0, 0.3333, 0.1261], ["Ga", 0.1667, 0.6667, 0.1684], ["Ga", 0.3333, 1.0, 0.1684], ["Ga", 0.1667, 0.1667, 0.1684], ["Ga", 0.3333, 0.5, 0.1684], ["Ga", 0.5, 0.8333, 0.1684], ["Ga", 0.5, 0.3333, 0.1684], ["Ga", 0.6667, 0.6667, 0.1684], ["Ga", 0.8333, 1.0, 0.1684], ["Ga", 0.6667, 0.1667, 0.1684], ["Ga", 0.8333, 0.5, 0.1684], ["Ga", 0.0, 0.8333, 0.1684], ["Ga", 1.0, 0.3333, 0.1684], ["N", 0.0, 0.5, 0.1823], ["N", 0.1667, 0.8333, 0.1823], ["N", 0.0, 0.0, 0.1823], ["N", 0.1667, 0.3333, 0.1823], ["N", 0.3333, 0.6667, 0.1823], ["N", 0.3333, 0.1667, 0.1823], ["N", 0.5, 0.5, 0.1823], ["N", 0.6667, 0.8333, 0.1823], ["N", 0.5, 0.0, 0.1823], ["N", 0.6667, 0.3333, 0.1823], ["N", 0.8333, 0.6667, 0.1823], ["N", 0.8333, 0.1667, 0.1823], ["Ga", 0.0, 0.5, 0.2246], ["Ga", 0.1667, 0.8333, 0.2246], ["Ga", 0.0, 0.0, 0.2246], ["Ga", 0.1667, 0.3333, 0.2246], ["Ga", 0.3333, 0.6667, 0.2246], ["Ga", 0.3333, 0.1667, 0.2246], ["Ga", 0.5, 0.5, 0.2246], ["Ga", 0.6667, 0.8333, 0.2246], ["Ga", 0.5, 0.0, 0.2246], ["Ga", 0.6667, 0.3333, 0.2246], ["Ga", 0.8333, 0.6667, 0.2246], ["Ga", 0.8333, 0.1667, 0.2246], ["N", 0.1667, 0.6667, 0.2384], ["N", 0.3333, 1.0, 0.2384], ["N", 0.1667, 0.1667, 0.2384], ["N", 0.3333, 0.5, 0.2384], ["N", 0.5, 0.8333, 0.2384], ["N", 0.5, 0.3333, 0.2384], ["N", 0.6667, 0.6667, 0.2384], ["N", 0.8333, 1.0, 0.2384], ["N", 0.6667, 0.1667, 0.2384], ["N", 0.8333, 0.5, 0.2384], ["N", 0.0, 0.8333, 0.2384], ["N", 1.0, 0.3333, 0.2384], ["H", 0.3333, 1.0, 0.2605], ["H", 0.1667, 0.1667, 0.2605], ["H", 0.3333, 0.5, 0.2605], ["H", 0.5, 0.8333, 0.2605], ["H", 0.6667, 0.6667, 0.2605], ["H", 0.6667, 0.1667, 0.2605], ["H", 0.8333, 0.5, 0.2605], ["H", 0.0, 0.8333, 0.2605], ["H", 1.0, 0.3333, 0.2605], ["O", 0.1529, 0.1981, 0.7075], ["O", 0.691, 0.8576, 0.9611], ["Dy", 0.3418, 0.5443, 0.6703], ["Dy", 0.0914, 0.2539, 0.8028], ["Dy", 0.3005, 0.8448, 0.6719], ["O", 0.989, 0.3785, 0.7989], ["Dy", 0.1278, 0.5913, 0.812], ["O", 0.0087, 0.0134, 0.9582], ["Dy", 0.4337, 0.5617, 0.8009], ["Dy", 0.3784, 0.3649, 0.9352], ["Dy", 0.6557, 0.1709, 0.9382], ["Dy", 0.2563, 0.1785, 0.6704], ["O", 0.1808, 0.7148, 0.8505], ["O", 0.9505, 0.4377, 0.6476], ["O", 0.9515, 0.8264, 0.7143], ["O", 0.2841, 0.6638, 0.6429], ["O", 0.1792, 0.0003, 0.7578], ["Dy", 0.4116, 0.0737, 0.7319], ["O", 0.6236, 0.8585, 0.7327], ["O", 0.2676, 0.4972, 0.7147], ["O", 0.988, 0.5057, 0.9608], ["O", 0.3715, 0.6742, 0.9628], ["O", 0.5857, 0.0784, 0.7056], ["O", 0.1039, 0.3436, 0.89], ["Dy", 0.9638, 0.5936, 0.6752], ["O", 0.4987, 0.3786, 0.8452], ["O", 0.3424, 0.6873, 0.7888], ["O", 0.6049, 0.9985, 0.9074], ["O", 0.0451, 0.0352, 0.6472], ["O", 0.1814, 0.3342, 0.6492], ["O", 0.0708, 0.7286, 0.7894], ["O", 0.6616, 0.3588, 0.9594], ["O", 0.6748, 0.8461, 0.8526], ["O", 0.3014, 0.0332, 0.6911], ["Dy", 0.9938, 0.7175, 0.8696], ["O", 0.7358, 0.3223, 0.9036], ["O", 0.8587, 0.0176, 0.7], ["Dy", 0.2694, 0.3035, 0.8658], ["O", 0.9543, 0.1484, 0.7645], ["O", 0.8129, 0.1482, 0.65], ["O", 0.8267, 0.6853, 0.9576], ["O", 0.9991, 0.8476, 0.9088], ["O", 0.6278, 0.1443, 0.7649], ["O", 0.3076, 0.3484, 0.7829], ["Dy", 0.458, 0.9207, 0.7902], ["O", 0.5091, 0.9957, 0.6487], ["Dy", 0.1835, 0.6659, 0.943], ["Dy", 0.3464, 0.3737, 0.7348], ["O", 0.1818, 0.843, 0.9611], ["O", 0.3452, 0.7216, 0.9088], ["Dy", 0.4489, 0.2637, 0.802], ["O", 0.43, 0.3741, 0.6901], ["O", 0.202, 0.1565, 0.8267], ["O", 0.3721, 0.0417, 0.8067], ["O", 0.2033, 0.3499, 0.9594], ["O", 0.8303, 0.5935, 0.7531], ["O", 0.6697, 0.6776, 0.6932], ["Dy", 0.1419, 0.9502, 0.806], ["O", 0.1081, 0.7889, 0.6472], ["O", 0.6085, 0.333, 0.6444], ["Dy", 0.8315, 0.6193, 0.8016], ["O", 0.254, 0.4746, 0.8354], ["Dy", 0.6322, 0.918, 0.68], ["Dy", 0.8825, 0.8523, 0.6709], ["O", 0.4885, 0.2886, 0.7484], ["Dy", 0.9907, 0.2369, 0.6816], ["Dy", 0.1774, 0.004, 0.9346], ["Dy", 0.0183, 0.0293, 0.7377], ["Dy", 0.8365, 0.5179, 0.9293], ["Dy", 0.7198, 0.7209, 0.7394], ["O", 0.8157, 0.6428, 0.6479], ["O", 0.3403, 0.8682, 0.7489], ["Dy", 0.7133, 0.3717, 0.7457], ["O", 0.687, 0.3763, 0.7968], ["O", 0.8456, 0.1929, 0.9582], ["Dy", 0.697, 0.2377, 0.6729], ["O", 0.1372, 0.6932, 0.7046], ["O", 0.7416, 0.4431, 0.6963], ["Zr", 0.7899, 0.8918, 0.8149], ["O", 0.764, 0.5835, 0.8866], ["O", 0.7093, 0.8459, 0.6451], ["O", 0.8712, 0.8564, 0.7755], ["O", 0.045, 0.5991, 0.9042], ["Dy", 0.08, 0.7689, 0.7425], ["O", 0.6701, 0.9605, 0.7947], ["O", 0.2389, 0.1951, 0.9086], ["Dy", 0.6064, 0.629, 0.8705], ["Dy", 0.7558, 0.0486, 0.8722], ["Zr", 0.5241, 0.826, 0.9323], ["Dy", 0.0226, 0.2205, 0.9292], ["Dy", 0.3911, 0.7029, 0.7355], ["O", 0.8829, 0.0287, 0.9072], ["Dy", 0.2072, 0.567, 0.8786], ["O", 0.5003, 0.5847, 0.7539], ["O", 0.4971, 0.5286, 0.6421], ["O", 0.4267, 0.7578, 0.69], ["Zr", 0.8349, 0.8497, 0.9303], ["O", 0.6436, 0.7522, 0.9109], ["O", 0.6529, 0.6575, 0.815], ["Dy", 0.7761, 0.209, 0.805], ["O", 0.4147, 0.4812, 0.894], ["O", 0.6936, 0.1823, 0.8468], ["O", 0.8598, 0.2801, 0.71], ["O", 0.8977, 0.0982, 0.829], ["Dy", 0.7013, 0.3762, 0.86], ["O", 0.3485, 0.1784, 0.9603], ["O", 0.5029, 0.9745, 0.9604], ["Dy", 0.7529, 0.0812, 0.7393], ["O", 0.9441, 0.828, 0.8322], ["O", 0.895, 0.5365, 0.8385], ["Zr", 0.6206, 0.5008, 0.6715]]}, "structure_after_r2scan": {"lattice_angstrom": [[9.567, 5.524, 0.0], [-9.567, 5.524, 0.0], [0.0, 0.0, 46.258]], "sites_fractional": [["Ga", 0.9928, 0.4893, 0.6092], ["Ga", 0.1478, 0.8178, 0.6084], ["Ga", 0.0012, 0.0022, 0.6078], ["Ga", 0.1645, 0.3331, 0.609], ["Ga", 0.3237, 0.6654, 0.605], ["Ga", 0.3328, 0.1631, 0.5974], ["Ga", 0.4945, 0.503, 0.6032], ["Ga", 0.6683, 0.8316, 0.6069], ["Ga", 0.5014, 0.9949, 0.6096], ["Ga", 0.6584, 0.3316, 0.6063], ["Ga", 0.8259, 0.6596, 0.6072], ["Ga", 0.8303, 0.1624, 0.6103], ["N", 0.1528, 0.659, 0.5919], ["N", 0.3272, 0.9903, 0.595], ["N", 0.1666, 0.1679, 0.5927], ["N", 0.3244, 0.4973, 0.5919], ["N", 0.4992, 0.8308, 0.5931], ["N", 0.4956, 0.3339, 0.5906], ["N", 0.666, 0.6656, 0.5916], ["N", 0.8352, 0.0023, 0.5934], ["N", 0.6638, 0.1648, 0.5944], ["N", 0.8287, 0.4951, 0.5933], ["N", 0.9914, 0.831, 0.5934], ["N", 0.9965, 0.3262, 0.5941], ["Ga", 0.1638, 0.6648, 0.5506], ["Ga", 0.3328, 0.9952, 0.5505], ["Ga", 0.164, 0.1675, 0.5499], ["Ga", 0.331, 0.4993, 0.5502], ["Ga", 0.5006, 0.833, 0.551], ["Ga", 0.5019, 0.3355, 0.5487], ["Ga", 0.668, 0.6679, 0.5501], ["Ga", 0.8336, 0.0012, 0.5513], ["Ga", 0.6672, 0.1662, 0.5517], ["Ga", 0.834, 0.5001, 0.5511], ["Ga", 0.9984, 0.8329, 0.5511], ["Ga", 0.9991, 0.3324, 0.5517], ["N", 0.0, 0.5, 0.5366], ["N", 0.1667, 0.8333, 0.5366], ["N", 0.0, 0.0, 0.5366], ["N", 0.1667, 0.3333, 0.5366], ["N", 0.3333, 0.6667, 0.5366], ["N", 0.3333, 0.1667, 0.5366], ["N", 0.5, 0.5, 0.5366], ["N", 0.6667, 0.8333, 0.5366], ["N", 0.5, 0.0, 0.5366], ["N", 0.6667, 0.3333, 0.5366], ["N", 0.8333, 0.6667, 0.5366], ["N", 0.8333, 0.1667, 0.5366], ["Ga", 0.0, 0.5, 0.4942], ["Ga", 0.1667, 0.8333, 0.4942], ["Ga", 0.0, 0.0, 0.4942], ["Ga", 0.1667, 0.3333, 0.4942], ["Ga", 0.3333, 0.6667, 0.4942], ["Ga", 0.3333, 0.1667, 0.4942], ["Ga", 0.5, 0.5, 0.4942], ["Ga", 0.6667, 0.8333, 0.4942], ["Ga", 0.5, 0.0, 0.4942], ["Ga", 0.6667, 0.3333, 0.4942], ["Ga", 0.8333, 0.6667, 0.4942], ["Ga", 0.8333, 0.1667, 0.4942], ["N", 0.1667, 0.6667, 0.4804], ["N", 0.3333, 1.0, 0.4804], ["N", 0.1667, 0.1667, 0.4804], ["N", 0.3333, 0.5, 0.4804], ["N", 0.5, 0.8333, 0.4804], ["N", 0.5, 0.3333, 0.4804], ["N", 0.6667, 0.6667, 0.4804], ["N", 0.8333, 1.0, 0.4804], ["N", 0.6667, 0.1667, 0.4804], ["N", 0.8333, 0.5, 0.4804], ["N", 0.0, 0.8333, 0.4804], ["N", 1.0, 0.3333, 0.4804], ["Ga", 0.1667, 0.6667, 0.4381], ["Ga", 0.3333, 1.0, 0.4381], ["Ga", 0.1667, 0.1667, 0.4381], ["Ga", 0.3333, 0.5, 0.4381], ["Ga", 0.5, 0.8333, 0.4381], ["Ga", 0.5, 0.3333, 0.4381], ["Ga", 0.6667, 0.6667, 0.4381], ["Ga", 0.8333, 1.0, 0.4381], ["Ga", 0.6667, 0.1667, 0.4381], ["Ga", 0.8333, 0.5, 0.4381], ["Ga", 0.0, 0.8333, 0.4381], ["Ga", 1.0, 0.3333, 0.4381], ["N", 0.0, 0.5, 0.4243], ["N", 0.1667, 0.8333, 0.4243], ["N", 0.0, 0.0, 0.4243], ["N", 0.1667, 0.3333, 0.4243], ["N", 0.3333, 0.6667, 0.4243], ["N", 0.3333, 0.1667, 0.4243], ["N", 0.5, 0.5, 0.4243], ["N", 0.6667, 0.8333, 0.4243], ["N", 0.5, 0.0, 0.4243], ["N", 0.6667, 0.3333, 0.4243], ["N", 0.8333, 0.6667, 0.4243], ["N", 0.8333, 0.1667, 0.4243], ["Ga", 0.0, 0.5, 0.382], ["Ga", 0.1667, 0.8333, 0.382], ["Ga", 0.0, 0.0, 0.382], ["Ga", 0.1667, 0.3333, 0.382], ["Ga", 0.3333, 0.6667, 0.382], ["Ga", 0.3333, 0.1667, 0.382], ["Ga", 0.5, 0.5, 0.382], ["Ga", 0.6667, 0.8333, 0.382], ["Ga", 0.5, 0.0, 0.382], ["Ga", 0.6667, 0.3333, 0.382], ["Ga", 0.8333, 0.6667, 0.382], ["Ga", 0.8333, 0.1667, 0.382], ["N", 0.1667, 0.6667, 0.3681], ["N", 0.3333, 1.0, 0.3681], ["N", 0.1667, 0.1667, 0.3681], ["N", 0.3333, 0.5, 0.3681], ["N", 0.5, 0.8333, 0.3681], ["N", 0.5, 0.3333, 0.3681], ["N", 0.6667, 0.6667, 0.3681], ["N", 0.8333, 1.0, 0.3681], ["N", 0.6667, 0.1667, 0.3681], ["N", 0.8333, 0.5, 0.3681], ["N", 0.0, 0.8333, 0.3681], ["N", 1.0, 0.3333, 0.3681], ["H", 0.3333, 1.0, 0.3461], ["H", 0.1667, 0.1667, 0.3461], ["H", 0.3333, 0.5, 0.3461], ["H", 0.5, 0.8333, 0.3461], ["H", 0.6667, 0.6667, 0.3461], ["H", 0.6667, 0.1667, 0.3461], ["H", 0.8333, 0.5, 0.3461], ["H", 0.0, 0.8333, 0.3461], ["H", 1.0, 0.3333, 0.3461], ["Ga", 0.9981, 0.4997, 0.9999], ["Ga", 0.1704, 0.8375, 0.0005], ["Ga", 0.0026, 0.0039, 0.9986], ["Ga", 0.1707, 0.3358, 0.9989], ["Ga", 0.3443, 0.6711, 0.0013], ["Ga", 0.337, 0.1688, 0.999], ["Ga", 0.5047, 0.5046, 0.009], ["Ga", 0.6723, 0.8414, 1.0], ["Ga", 0.4995, 0.9963, 0.9993], ["Ga", 0.6703, 0.3409, 0.9987], ["Ga", 0.8361, 0.6703, 0.9971], ["Ga", 0.8376, 0.1717, 0.9978], ["N", 0.1715, 0.6684, 0.0132], ["N", 0.3376, 0.0039, 0.0139], ["N", 0.1697, 0.1689, 0.0132], ["N", 0.335, 0.5002, 0.015], ["N", 0.5066, 0.8369, 0.0153], ["N", 0.5023, 0.3355, 0.0143], ["N", 0.6721, 0.6728, 0.0139], ["N", 0.8393, 0.007, 0.0135], ["N", 0.6682, 0.1701, 0.0122], ["N", 0.8347, 0.5058, 0.0138], ["N", 0.001, 0.836, 0.0129], ["N", 0.0044, 0.3359, 0.0133], ["Ga", 0.1668, 0.6668, 0.0556], ["Ga", 0.3343, 0.0004, 0.0558], ["Ga", 0.1667, 0.1665, 0.0554], ["Ga", 0.3309, 0.4995, 0.0573], ["Ga", 0.5012, 0.8345, 0.0565], ["Ga", 0.5002, 0.3309, 0.0569], ["Ga", 0.6704, 0.6703, 0.0567], ["Ga", 0.835, 0.0021, 0.0555], ["Ga", 0.6672, 0.1668, 0.0549], ["Ga", 0.8334, 0.5011, 0.0556], ["Ga", 0.9999, 0.8338, 0.0553], ["Ga", 0.0001, 0.3332, 0.0555], ["N", 0.0, 0.5, 0.07], ["N", 0.1667, 0.8333, 0.07], ["N", 0.0, 0.0, 0.07], ["N", 0.1667, 0.3333, 0.07], ["N", 0.3333, 0.6667, 0.07], ["N", 0.3333, 0.1667, 0.07], ["N", 0.5, 0.5, 0.07], ["N", 0.6667, 0.8333, 0.07], ["N", 0.5, 0.0, 0.07], ["N", 0.6667, 0.3333, 0.07], ["N", 0.8333, 0.6667, 0.07], ["N", 0.8333, 0.1667, 0.07], ["Ga", 0.0, 0.5, 0.1123], ["Ga", 0.1667, 0.8333, 0.1123], ["Ga", 0.0, 0.0, 0.1123], ["Ga", 0.1667, 0.3333, 0.1123], ["Ga", 0.3333, 0.6667, 0.1123], ["Ga", 0.3333, 0.1667, 0.1123], ["Ga", 0.5, 0.5, 0.1123], ["Ga", 0.6667, 0.8333, 0.1123], ["Ga", 0.5, 0.0, 0.1123], ["Ga", 0.6667, 0.3333, 0.1123], ["Ga", 0.8333, 0.6667, 0.1123], ["Ga", 0.8333, 0.1667, 0.1123], ["N", 0.1667, 0.6667, 0.1261], ["N", 0.3333, 1.0, 0.1261], ["N", 0.1667, 0.1667, 0.1261], ["N", 0.3333, 0.5, 0.1261], ["N", 0.5, 0.8333, 0.1261], ["N", 0.5, 0.3333, 0.1261], ["N", 0.6667, 0.6667, 0.1261], ["N", 0.8333, 1.0, 0.1261], ["N", 0.6667, 0.1667, 0.1261], ["N", 0.8333, 0.5, 0.1261], ["N", 0.0, 0.8333, 0.1261], ["N", 1.0, 0.3333, 0.1261], ["Ga", 0.1667, 0.6667, 0.1684], ["Ga", 0.3333, 1.0, 0.1684], ["Ga", 0.1667, 0.1667, 0.1684], ["Ga", 0.3333, 0.5, 0.1684], ["Ga", 0.5, 0.8333, 0.1684], ["Ga", 0.5, 0.3333, 0.1684], ["Ga", 0.6667, 0.6667, 0.1684], ["Ga", 0.8333, 1.0, 0.1684], ["Ga", 0.6667, 0.1667, 0.1684], ["Ga", 0.8333, 0.5, 0.1684], ["Ga", 0.0, 0.8333, 0.1684], ["Ga", 1.0, 0.3333, 0.1684], ["N", 0.0, 0.5, 0.1823], ["N", 0.1667, 0.8333, 0.1823], ["N", 0.0, 0.0, 0.1823], ["N", 0.1667, 0.3333, 0.1823], ["N", 0.3333, 0.6667, 0.1823], ["N", 0.3333, 0.1667, 0.1823], ["N", 0.5, 0.5, 0.1823], ["N", 0.6667, 0.8333, 0.1823], ["N", 0.5, 0.0, 0.1823], ["N", 0.6667, 0.3333, 0.1823], ["N", 0.8333, 0.6667, 0.1823], ["N", 0.8333, 0.1667, 0.1823], ["Ga", 0.0, 0.5, 0.2246], ["Ga", 0.1667, 0.8333, 0.2246], ["Ga", 0.0, 0.0, 0.2246], ["Ga", 0.1667, 0.3333, 0.2246], ["Ga", 0.3333, 0.6667, 0.2246], ["Ga", 0.3333, 0.1667, 0.2246], ["Ga", 0.5, 0.5, 0.2246], ["Ga", 0.6667, 0.8333, 0.2246], ["Ga", 0.5, 0.0, 0.2246], ["Ga", 0.6667, 0.3333, 0.2246], ["Ga", 0.8333, 0.6667, 0.2246], ["Ga", 0.8333, 0.1667, 0.2246], ["N", 0.1667, 0.6667, 0.2384], ["N", 0.3333, 1.0, 0.2384], ["N", 0.1667, 0.1667, 0.2384], ["N", 0.3333, 0.5, 0.2384], ["N", 0.5, 0.8333, 0.2384], ["N", 0.5, 0.3333, 0.2384], ["N", 0.6667, 0.6667, 0.2384], ["N", 0.8333, 1.0, 0.2384], ["N", 0.6667, 0.1667, 0.2384], ["N", 0.8333, 0.5, 0.2384], ["N", 0.0, 0.8333, 0.2384], ["N", 1.0, 0.3333, 0.2384], ["H", 0.3333, 1.0, 0.2605], ["H", 0.1667, 0.1667, 0.2605], ["H", 0.3333, 0.5, 0.2605], ["H", 0.5, 0.8333, 0.2605], ["H", 0.6667, 0.6667, 0.2605], ["H", 0.6667, 0.1667, 0.2605], ["H", 0.8333, 0.5, 0.2605], ["H", 0.0, 0.8333, 0.2605], ["H", 1.0, 0.3333, 0.2605], ["O", 0.1451, 0.1831, 0.7078], ["O", 0.6894, 0.8532, 0.9608], ["Dy", 0.3355, 0.5325, 0.6703], ["Dy", 0.0827, 0.2427, 0.8024], ["Dy", 0.2965, 0.836, 0.6724], ["O", 0.9782, 0.3655, 0.7986], ["Dy", 0.1168, 0.5775, 0.8123], ["O", 0.007, 0.0085, 0.9579], ["Dy", 0.4241, 0.5477, 0.8007], ["Dy", 0.3689, 0.3657, 0.9346], ["Dy", 0.6559, 0.1669, 0.9381], ["Dy", 0.2478, 0.1669, 0.6707], ["O", 0.175, 0.7049, 0.8504], ["O", 0.9544, 0.4415, 0.648], ["O", 0.9425, 0.8111, 0.7138], ["O", 0.2875, 0.6605, 0.6429], ["O", 0.1711, 0.9863, 0.7577], ["Dy", 0.4061, 0.062, 0.7328], ["O", 0.6125, 0.8424, 0.7328], ["O", 0.2487, 0.4769, 0.7142], ["O", 0.9891, 0.5066, 0.9608], ["O", 0.3693, 0.6694, 0.9624], ["O", 0.5783, 0.0636, 0.706], ["O", 0.0951, 0.3367, 0.8896], ["Dy", 0.9571, 0.5909, 0.6756], ["O", 0.4913, 0.3702, 0.8453], ["O", 0.3319, 0.6722, 0.7889], ["O", 0.6049, 0.9945, 0.9073], ["O", 0.0443, 0.0234, 0.647], ["O", 0.1737, 0.3253, 0.6495], ["O", 0.0616, 0.7156, 0.7895], ["O", 0.6657, 0.3554, 0.9595], ["O", 0.6662, 0.8363, 0.8517], ["O", 0.3003, 0.0264, 0.6914], ["Dy", 0.9881, 0.7079, 0.8692], ["O", 0.733, 0.3181, 0.9033], ["O", 0.8525, 0.0108, 0.7007], ["Dy", 0.2614, 0.2966, 0.8648], ["O", 0.9493, 0.1363, 0.7644], ["O", 0.818, 0.1518, 0.6508], ["O", 0.822, 0.6786, 0.9576], ["O", 0.9958, 0.8392, 0.9091], ["O", 0.6136, 0.1298, 0.7649], ["O", 0.3013, 0.3357, 0.7828], ["Dy", 0.4497, 0.9058, 0.7905], ["O", 0.508, 0.9903, 0.6493], ["Dy", 0.1827, 0.6669, 0.9426], ["Dy", 0.3364, 0.3583, 0.7348], ["O", 0.1815, 0.844, 0.9609], ["O", 0.3444, 0.7193, 0.9085], ["Dy", 0.4425, 0.2523, 0.8019], ["O", 0.4218, 0.3677, 0.6896], ["O", 0.1974, 0.1464, 0.8263], ["O", 0.3666, 0.0302, 0.8065], ["O", 0.1958, 0.3475, 0.9592], ["O", 0.8223, 0.5799, 0.7531], ["O", 0.6618, 0.6696, 0.6928], ["Dy", 0.1377, 0.9397, 0.806], ["O", 0.1064, 0.7807, 0.6473], ["O", 0.6061, 0.3257, 0.6444], ["Dy", 0.8236, 0.6069, 0.8014], ["O", 0.242, 0.4593, 0.8347], ["Dy", 0.6229, 0.9043, 0.6817], ["Dy", 0.8753, 0.8468, 0.6709], ["O", 0.4847, 0.2797, 0.748], ["Dy", 0.9887, 0.2364, 0.6846], ["Dy", 0.1742, 0.0022, 0.934], ["Dy", 0.0077, 0.0128, 0.7378], ["Dy", 0.8355, 0.5132, 0.9289], ["Dy", 0.7072, 0.7034, 0.7393], ["O", 0.8109, 0.6391, 0.6478], ["O", 0.3323, 0.8547, 0.7495], ["Dy", 0.7108, 0.3589, 0.7445], ["O", 0.6805, 0.363, 0.7978], ["O", 0.8444, 0.1882, 0.9581], ["Dy", 0.6891, 0.2246, 0.6733], ["O", 0.1332, 0.6844, 0.7048], ["O", 0.7337, 0.4332, 0.6963], ["Zr", 0.7834, 0.8804, 0.8141], ["O", 0.7593, 0.5756, 0.886], ["O", 0.7045, 0.8434, 0.6453], ["O", 0.8598, 0.8431, 0.7744], ["O", 0.0437, 0.5935, 0.904], ["Dy", 0.0718, 0.7565, 0.7427], ["O", 0.6661, 0.9523, 0.7933], ["O", 0.2284, 0.194, 0.9087], ["Dy", 0.6008, 0.6206, 0.87], ["Dy", 0.7528, 0.0391, 0.8715], ["Zr", 0.523, 0.8218, 0.9318], ["Dy", 0.0184, 0.2139, 0.9284], ["Dy", 0.3754, 0.6849, 0.7357], ["O", 0.8794, 0.0206, 0.9069], ["Dy", 0.2048, 0.5604, 0.8788], ["O", 0.4869, 0.5702, 0.7534], ["O", 0.4926, 0.521, 0.6419], ["O", 0.4171, 0.743, 0.6908], ["Zr", 0.8314, 0.8426, 0.9301], ["O", 0.6399, 0.7437, 0.9106], ["O", 0.6457, 0.6467, 0.8142], ["Dy", 0.7657, 0.1983, 0.805], ["O", 0.4034, 0.4795, 0.8927], ["O", 0.6884, 0.1724, 0.8471], ["O", 0.8473, 0.271, 0.7122], ["O", 0.8908, 0.0867, 0.8285], ["Dy", 0.6961, 0.3676, 0.8596], ["O", 0.3463, 0.1812, 0.9596], ["O", 0.5009, 0.9709, 0.9602], ["Dy", 0.7418, 0.0637, 0.7409], ["O", 0.9361, 0.8168, 0.8315], ["O", 0.8909, 0.5267, 0.8385], ["Zr", 0.6139, 0.4914, 0.6714]]}, "definitions": "The barrier for holes is the channel's valence edge less the insulator's, and that for electrons is the insulator's conduction edge less the channel's. By our own rule, the glass's valence edge passes over one filled level for every 20 anions, which in oxides usually puts it 0.2 to 0.7 eV under the highest, and with nitrogen can put it further. Its conduction edge passes over up to as many empty levels that are spread over fewer than ten atoms.", "run_times": ["r²SCAN and HSE06 on the channel's crystal in our DFT code (4 atoms): 11 s on 16 vCPUs (Intel Xeon).", "melt, quench and vibrations of the glass with PET-MAD, 6 runs (97 atoms): 783 to 2,592 s each on 4 vCPUs (AMD EPYC, Intel Xeon).", "r²SCAN relaxation of the glass in our DFT code, 6 runs (97 atoms): 137 to 662 s each on 16 vCPUs (AMD EPYC, Intel Xeon).", "levels of the glass in our DFT code, once with HSE06 and twice with dielectric-dependent PBE0, 6 runs (97 atoms): 318 to 1,573 s each on 16 vCPUs (Intel Xeon).", "melt and quench of the insulator on the channel with PET-MAD, 10 runs (279 atoms): 537 to 4,235 s each on 16 vCPUs (AMD EPYC, Intel Xeon).", "r²SCAN relaxation of the stack in our DFT code, 10 runs (369 atoms): 429 to 1,408 s each on 16 vCPUs (Intel Xeon)."]}